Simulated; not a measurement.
{"formula": "YMgGaS4", "space_group": "Imma", "property": "electric field gradients and quadrupole couplings", "method": {"name": "r²SCAN", "program": "dft", "known_error": "In our tests on 74 crystals, 83 quadrupole couplings of various elements lay typically 10% from the measured ones, and within 25% four times in five, though small ones can be far off."}, "notes": ["The gradients are for atoms at rest. Vzz is the tensor's principal value of largest size. A coupling is the size of eQVzz/h, for the isotope's tabulated quadrupole moment Q (Stone, IAEA, INDC(NDS)-0833, 2021). A site's number counts its element's sites in the structure's order."], "values": {"sites": {"Y": {"Vzz_1e21_V_per_m2": 3.38, "asymmetry": 0.14}, "Mg": {"Vzz_1e21_V_per_m2": 0.51, "asymmetry": 0.03, "isotope": "25Mg", "quadrupole_coupling_size_MHz": 2.43, "highest_NQR_line_MHz": 0.73}, "Ga": {"Vzz_1e21_V_per_m2": -2.17, "asymmetry": 0.75, "Vzz_axis": "along a", "isotope": "69Ga", "quadrupole_coupling_size_MHz": 8.96, "highest_NQR_line_MHz": 4.89}, "S1": {"Vzz_1e21_V_per_m2": 11.0, "asymmetry": 0.18, "isotope": "33S", "quadrupole_coupling_size_MHz": 18.4, "highest_NQR_line_MHz": 9.25}, "S2": {"Vzz_1e21_V_per_m2": 12.5, "asymmetry": 0.19, "isotope": "33S", "quadrupole_coupling_size_MHz": 20.9, "highest_NQR_line_MHz": 10.5}}}, "structure": {"cell": {"a": 7.557, "b": 7.541, "c": 10.639}, "sites": [["Y", "4c", 0.25, 0.25, 0.25], ["Mg", "4a", 0, 0, 0], ["Ga", "4e", 0, 0.25, 0.6199], ["S", "8h", 0, 0.0055, 0.7533], ["S", "8i", 0.2413, 0.25, 0.9958]], "relaxed_in": "r²SCAN", "starting_structure": "a calculated one from the Alexandria database"}, "ground_state": {"method": "r²SCAN", "program": "dft", "energy_above_hull_meV_per_atom": 70, "magnetic_order": "none"}, "notes_on_the_results": {"notes": ["By Löwdin's projections, Ga's p orbital along the axis of Vzz holds 0.55 electrons, and the two across it 0.52 each on average. These counts move charge from anions to cations, so they compare only between sites with like neighbours, and to about 0.03 electron. In our tests an imbalance of under 0.2 electron followed the gradient poorly.", "The remaining notes are on the crystal's structure and ground state.", "At its size, the gap in r²SCAN is typically 20 to 40% too narrow, by our tests, and can be under half the real one."]}, "run_times": {"this_property": ["r²SCAN single point with electric field gradients (14 atoms, 5×5×5 k-mesh): 12 s on 4 vCPUs (AMD EPYC).", "r²SCAN single point (14 atoms, 5×5×5 k-mesh): 17 s on 4 vCPUs (AMD EPYC).", "Together these used 1.9 vCPU-minutes."]}}